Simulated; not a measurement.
{"formula": "YRuSi3", "space_group": "I4mm", "property": "Bader charges", "method": {"name": "r²SCAN, with Bader's analysis of the density", "program": "our DFT code", "known_error": "In our tests on over 100 crystals, our DFT code's and VASP's mean charges of an element differed by 0.01 e in the median, and by about 0.3 e at most, in perchlorates, where our DFT code's match a calculation with all the electrons."}, "notes": ["Sites are numbered by element in the order of the structure's list, and are given only where an element's atoms differ by 0.05 e or more.", "A Bader charge is not an oxidation state: in a salt it's usually smaller, and in an alloy it also counts how the atoms share the space.", "Our own script averages the atoms' charges, and gives any maximum of the density on a bond between two like atoms of a non-metal or metalloid to those atoms.", "Electrons between the atoms, as in an electride, count as an atom's unless the density has a maximum there."], "structure": {"cell": {"a": 4.139, "c": 9.894}, "sites": [["Y", "2a", 0, 0, 0], ["Ru", "2a", 0, 0, 0.3425], ["Si", "2a", 0, 0, 0.576], ["Si", "4b", 0, 0.5, 0.2344]], "relaxed_in": "r²SCAN", "starting_structure": "a calculated one from the Alexandria database"}, "values": {"mean_charges_e": {"Y": 1.74, "Ru": -1.77, "Si": 0.01}, "charges_of_unlike_sites_e": {"Si1": -0.48, "Si2": 0.26}, "mean_basin_volumes_Å3": {"Y": 15.0, "Ru": 22.1, "Si": 15.9}}, "ground_state": {"method": "r²SCAN", "program": "our DFT code", "energy_above_hull_meV_per_atom": 37, "magnetic_order": "none"}, "run_times": {"this_property": ["Our DFT code, r²SCAN single point with Bader charges (5 atoms, 1,125 k-points): 16 s on 4 vCPUs (AMD EPYC)."]}}